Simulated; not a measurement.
{"formula": "Bi3O3(AsO4)", "space_group": "R3m", "property": "relaxed structure and formation energy", "method": {"name": "r²SCAN", "program": "dft", "known_error": "On oxides and halides in our tests, it missed measured formation enthalpies by 0.07 eV per atom and volumes by 1% on average. Its competing phases and elements may have used any of our builds. Put on one zero, their energies agreed within 0.13 meV per atom in nine of ten, but about one magnetic run in fifty ended in another state."}, "notes": ["A learned potential took the relaxation's first steps, and DFT finished it. No distortion of lower symmetry was looked for, except any that an order of spins or orbitals brings, so the crystal may be unstable against one.", "The values with spin–orbit coupling rest on a further run, with no atom moved. All the others leave it out. In our tests on four compounds of Pb, formation energies lay 0.12 eV per atom below measured enthalpies on average without the coupling, and 0.03 below with it.", "The hull is built from a list of measured and predicted phases of these elements, in the same method. Most of those were relaxed by a learned potential and then loosely by DFT, which in a few left the potential's cell as it was.", "Without spin–orbit coupling, which lowers free atoms of Tl, Pb, Bi and Po, the cohesive energy is too high.", "A label such as O1 counts that element's sites, in the structure's order.", "The formation energy is relative to rhombohedral Bi, black As (not its usual form) and O₂ molecules.", "With spin–orbit coupling a gap in r²SCAN is usually too narrow, so it needn't be nearer the real one than the gap without."], "caution": "Some of these results are doubtful; see the notes after them.", "values": {"formation_energy_eV_per_atom": -1.317, "energy_above_hull_meV_per_atom": 57, "cohesive_energy_eV_per_atom": 4.01, "band_gap_eV": 2.71, "gap_is_direct": true, "least_direct_gap_eV": 2.71, "density_g_per_cm3": 7.92, "volume_Å3_per_atom": 15.51, "magnetic_order": "none", "formation_energy_with_spin_orbit_eV_per_atom": -1.191, "band_gap_with_spin_orbit_eV": 2.39, "least_direct_gap_with_spin_orbit_eV": 2.5, "dimensions_of_bonding": 3, "is_polar": true, "nearest_neighbours_Å": {"As–O": 1.71, "Bi–O": 2.11}, "neighbours": {"Bi": "7 O (2 at 2.11 and 5 at 2.45 to 2.88 Å, the nearest two 90° apart)", "As": "4 O (3 at 1.71 and 1 at 1.72 Å) [AsO₄ tetrahedron]", "O1": "1 As at 1.72 Å and 3 Bi at 2.67 Å", "O2": "3 Bi (2 at 2.11 and 1 at 2.47 Å, the nearest two 125° apart)", "O3": "1 As at 1.71 Å and 3 Bi (1 at 2.45 and 2 at 2.88 Å)"}, "shortest_distances_of_other_pairs_Å": {"Bi–Bi": 3.74}, "lowest_mixture_of_other_formulas": [{"formula": "Bi24O33(AsO4)2", "space_group": "P222", "share_of_atoms": 0.554, "formation_energy_eV_per_atom": -1.328, "structure_is_by_analogy": true}, {"formula": "BiAsO4", "space_group": "I4_1/a", "share_of_atoms": 0.446, "formation_energy_eV_per_atom": -1.43, "structure_is_from": "the Materials Project"}], "energy_above_that_mixture_meV_per_atom": 57}, "structure": {"cell": {"a": 7.977, "c": 9.29}, "sites": [["Bi", "9b", 0.1563, 0.8437, 0], ["As", "3a", 0, 0, 0.6456], ["O", "3a", 0, 0, 0.8309], ["O", "9b", 0.2083, 0.7917, 0.7457], ["O", "9b", 0.2177, 0.7823, 0.2473]], "relaxed_in": "r²SCAN", "before_relaxation": {"source": "a calculated one, made by putting other elements into a structure from the Materials Project or the Crystallography Open Database and relaxing it with the learned potential PET-OMat", "space_group": "R3m", "cell": {"a": 8.186, "c": 9.299}, "sites": [["Bi", "9b", 0.1539, 0.8461, 0], ["As", "3a", 0, 0, 0.6433], ["O", "3a", 0, 0, 0.8325], ["O", "9b", 0.2087, 0.7913, 0.7501], ["O", "9b", 0.2181, 0.7819, 0.2451]]}}, "notes_on_the_results": {"notes": ["In a separate calculation of its elastic constants at 0 K, a strain lowered the structure's energy, so it came out mechanically unstable. These values are for it undistorted.", "Through its 7 O, Bi shares edges with 6 Bi, and corners with 2 Bi and 4 As. Through its 4 O, As shares corners with 12 Bi.", "Another structure of this formula, one built by analogy with a form of Bi₃SbO₇, in space group P-1, lies 6 meV per atom above the crystal.", "No moments survive from a start with parallel spins.", "The band gap is direct, at the zone-boundary point k = (0.5, 0, 0.5). Here k is in the reciprocal axes of the conventional cell.", "Without spin–orbit coupling, a wide gap in r²SCAN of an oxide of Bi is typically within about 10% of the measured edge of absorption."]}, "run_times": {"relaxation_and_ground_state": ["The learned potential PET-MAD, first guess at the structure, which DFT may not use (11 atoms): 14 s on 4 vCPUs (AMD EPYC).", "r²SCAN single point, 3 runs (11 atoms): from 6 s (54 k-points) to 11 s (256 k-points) on 4 vCPUs, summing to 24 s.", "r²SCAN relaxation (11 atoms, 54 k-points, 6 steps): 14 s on 16 vCPUs (AMD EPYC).", "r²SCAN single point with band energies, 3 runs (11 atoms, 54 k-points): from 5 s (bands at 12 k-points) to 14 s (bands at 69 k-points) on 4 vCPUs, summing to 32 s.", "r²SCAN+SOC single point with band energies (11 atoms, 54 k-points, bands at 10 k-points): 15 s on 4 vCPUs (Intel Xeon 6975P-C).", "r²SCAN+SOC single point with band energies (11 atoms, 54 k-points, with a search for the band edges over many further k-points): 10 s on 16 vCPUs (Intel Xeon).", "Together these used 12 vCPU-minutes."]}}